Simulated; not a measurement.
{"formula": "Zn3Rh3O8", "space_group": "R-3m", "property": "orbital make-up of the electronic states", "method": {"name": "r²SCAN, with Löwdin's projections of the states", "program": "our DFT code", "known_error": "In our tests on 61 crystals, our DFT code and VASP agreed within 0.05 eV on a centre and 1 point on a share nine times in ten, but another choice of orbitals often changes a share by 10 to 60% of itself, and typically moves a centre by 0.1 eV, or by 0.3 for an early metal's d and 0.7 for a metal's p."}, "notes": ["Our DFT code projects the states on free atoms' orbitals, made orthogonal by Löwdin's method, and our own script averages over energy, so counts and shares are approximate.", "A shell's centre is the mean energy of the middle 80% of its filled states, over all its element's atoms, and its marks are the means around their 10% and 90% points. Its count includes its share of the bonds, so a formally empty shell has one too.", "What a shell has below the lowest energy that is counted, as in the 2s bands of N, O and F, is left out, so its count can be short.", "In our tests against measurement (in arXiv:1505.05245 and arXiv:2007.11150), r²SCAN put the d states of Zn and Cd 1.6 to 3.2 eV too high.", "Energies are from the Fermi level, and states are counted down to −12 eV, or −17 for Zn 3d. A shell may have gaps between its marks, so its centre is a mean and needn't be a level. Weight in a distant band can pull a mark far out, and the centre too.", "Densities of states are of both spins, and are converged to about 5%, except beside narrow peaks and in dips. Those at the Fermi level are averaged over about 0.1 eV, so beside a steep edge they take in its tail.", "The rest of the states lies in shells that aren't named, such as most elements' outer s, or in no orbital, as between the atoms. Most metals' empty p shells aren't projected on, so their neighbours' counts and shares take in part of that weight.", "The remaining notes are on the crystal's structure and ground state.", "Without a U, r²SCAN can turn an insulating oxide or halide with moments into a metal.", "r²SCAN can give a metal moments that are too large, or that the real one lacks, and can choose the wrong order."], "caution": "The crystal's structure or ground state is in some doubt; see the notes after the results.", "values": {"filled_shells": {"Zn 3d": {"electrons_per_atom": 9.9, "centre_eV": -5.53, "lower_mark_eV": -6.8, "upper_mark_eV": -3.5}, "Rh 4d": {"electrons_per_atom": 7.2, "centre_eV": -2.56, "lower_mark_eV": -6.6, "upper_mark_eV": -0.4}, "O 2p": {"electrons_per_atom": 5.0, "centre_eV": -4.43, "lower_mark_eV": -6.9, "upper_mark_eV": -1.2}}, "states_at_the_fermi_level_per_eV_per_atom": 0.2, "mean_states_per_eV_per_atom_in_ranges_from_the_fermi_level": {"−1.5 to 0 eV": 0.81, "−0.3 to 0 eV": 0.42, "0 to 0.3 eV": 0.24, "0 to 1.5 eV": 0.047}, "shares_at_the_fermi_level_percent": {"Rh 4d": 61, "O 2p": 34, "Zn 3d": 2, "the rest": 4}, "states_at_the_fermi_level_per_eV_per_atom_of_its_element": {"Zn 3d": 0.015, "Rh 4d": 0.56, "O 2p": 0.12}}, "structure": {"cell": {"a": 6.061, "c": 14.441}, "sites": [["Zn", "3a", 0, 0, 0], ["Zn", "6c", 0, 0, 0.3812], ["Rh", "9d", 0.5, 0, 0.5], ["O", "6c", 0, 0, 0.241], ["O", "18h", 0.1554, 0.8446, 0.0901]], "relaxed_in": "r²SCAN", "starting_structure": "a calculated one from the Alexandria database"}, "ground_state": {"method": "r²SCAN", "program": "our DFT code", "energy_above_hull_meV_per_atom": 9, "magnetic_order": "antiferromagnetic", "kind_of_order_is_decided_in_this_method": false}, "notes_on_the_results": {"notes": ["Within 1.5 eV of the Fermi level the density of states, per eV and atom and averaged over about 0.1 eV, is highest (1.60) at −0.55 eV. It stays above half of that from −0.88 to −0.28 eV. Unaveraged, it is under 0.002, as in a gap or a very light band, from about +0.22 to +1.52 eV.", "The remaining notes are on the crystal's structure and ground state.", "The magnetic order is undecided, since the lowest states are too close to rank with confidence."]}, "run_times": {"this_property": ["Our DFT code, r²SCAN single point with density of states (28 atoms, 7×7×7 k-mesh, 13×13×13 k-mesh for the density of states, spin-polarised): 2.9 min on 16 vCPUs (AMD EPYC)."]}}